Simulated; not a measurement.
{"formula": "CdSO4", "space_group": "Cmcm", "property": "elastic stiffness", "method": {"name": "r²SCAN, from the stresses under strains of about 1% with the atoms relaxed, at 0 K", "program": "dft", "known_error": "In our tests of r²SCAN on semiconductors and insulators without moments, the bulk modulus was typically 6% from the measured one (167 crystals), and the shear modulus 4%, mostly too high (57)."}, "notes": ["The constants are the independent ones, in Voigt's notation, with x along a and y in the plane of a and b.", "The first three moduli are a polycrystal's, as Hill's means of Reuss's and Voigt's bounds, and they give the sound speeds and the Debye temperature. The hydrostatic bulk modulus is a single crystal's, in the limit of zero pressure. The minimum conductivity is Cahill's estimate of what vibrations alone would carry in the same solid fully disordered, at high temperature, and isn't the crystal's.", "An elastically stable crystal can still have unstable vibrations.", "The remaining notes are on the crystal's structure and ground state.", "The gap in r²SCAN is typically 20 to 30% too narrow, by our tests."], "values": {"bulk_modulus_GPa": 62.8, "shear_modulus_GPa": 29.3, "young_modulus_GPa": 76.0, "poisson_ratio": 0.3, "elastically_stable": true, "elastic_constants_GPa": {"C11": 155, "C12": 39.8, "C13": 69.4, "C22": 72.4, "C23": 33.8, "C33": 99.7, "C44": 26.9, "C55": 45.9, "C66": 20.6}, "density_g_per_cm3": 4.39, "hydrostatic_bulk_modulus_GPa": 57.6, "bulk_modulus_bounds_GPa": [57.6, 68.1], "shear_modulus_bounds_GPa": [27.6, 30.9], "universal_anisotropy_index": 0.78, "bulk_over_shear_modulus": 2.15, "young_moduli_along_x_y_z_GPa": [102, 58.5, 64.5], "linear_compressibilities_along_x_y_z_per_TPa": [1.25, 10.5, 5.6], "longitudinal_sound_speed_km_per_s": 4.82, "transverse_sound_speed_km_per_s": 2.58, "mean_sound_speed_km_per_s": 2.88, "debye_temperature_K": 364, "minimum_lattice_thermal_conductivity_W_per_m_K": 1.0}, "measured": ["Measured on CdSO4 (orthorhombic, Pmn21): density 4.691 g/cm³.", "Measured on CdSO4 (Pmn21): density 4.691 g/cm³ (293 K).", "Measured on CdSO4 (Pmn21): density 4.69 g/cm³ (293 K)."], "structure": {"cell": {"a": 5.346, "b": 8.223, "c": 7.178}, "sites": [["Cd", "4a", 0, 0, 0], ["S", "4c", 0, 0.36, 0.25], ["O", "8f", 0, 0.2644, 0.0783], ["O", "8g", 0.2274, 0.4673, 0.25]], "relaxed_in": "r²SCAN", "starting_structure": "a calculated one from the Materials Project"}, "ground_state": {"method": "r²SCAN", "program": "dft", "energy_above_hull_meV_per_atom": 0, "magnetic_order": "none"}, "run_times": {"this_property": ["r²SCAN relaxation in a fixed cell for the elastic constants, 6 runs (12 atoms, 120 k-points): from 11 s to 18 s (both of those: 5 steps) on 16 vCPUs (AMD EPYC), summing to 91 s.", "r²SCAN relaxation in a fixed cell for the elastic constants (12 atoms, 120 k-points, 1 step): 14 s on 4 vCPUs (AMD EPYC).", "Together these used 25 vCPU-minutes."]}}